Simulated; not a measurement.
{"formula": "Hf3TiO8", "space_group": "P-1", "property": "relaxed structure and formation energy", "method": {"name": "r²SCAN", "program": "dft", "known_error": "On oxides and halides in our tests, it missed measured formation enthalpies by 0.07 eV per atom and volumes by 1% on average. Its competing phases and elements may have used one too. Put on one zero, their energies agreed within 0.13 meV per atom in nine of ten, but about one magnetic run in fifty ended in another state."}, "notes": ["A learned potential took the relaxation's first steps, and DFT finished it. No distortion of lower symmetry was looked for, except any that an order of spins or orbitals brings, so the crystal may be unstable against one.", "The values with spin–orbit coupling rest on a further run, with no atom moved. All the others leave it out.", "The hull is built from a list of measured and predicted phases of these elements, in the same method. Most of those were relaxed by a learned potential and then loosely by DFT, which in a few left the potential's cell as it was.", "In our tests the cohesive energies of 22 transition metals missed by 0.4 eV per atom on average, and a compound carries its elements' errors in proportion.", "A label such as Hf1 counts that element's sites, in the structure's order.", "The formation energy is relative to hcp Hf, ω-Ti (lower in r²SCAN than its usual form) and O₂ molecules.", "Our list of phases has no other structure of this formula, so none was compared.", "In a wide-gap oxide of Ti, V, Nb, Ta, Mo or W, the gap in r²SCAN is typically 0 to 15% below the measured edge of absorption, by our tests."], "structure": {"cell": {"a": 5.044, "b": 5.26, "c": 10.203, "alpha": 90.66, "beta": 90.83, "gamma": 99.17}, "sites": [["Hf", "2i", 0.2154, 0.2859, 0.4804], ["Hf", "2i", 0.2183, 0.2916, 0.9786], ["Hf", "2i", 0.2201, 0.794, 0.7704], ["Ti", "2i", 0.2484, 0.7938, 0.2731], ["O", "2i", 0.0391, 0.0346, 0.6243], ["O", "2i", 0.0505, 0.0217, 0.1219], ["O", "2i", 0.0613, 0.533, 0.6248], ["O", "2i", 0.0633, 0.5293, 0.1342], ["O", "2i", 0.4273, 0.6471, 0.407], ["O", "2i", 0.426, 0.6567, 0.9168], ["O", "2i", 0.4337, 0.137, 0.3383], ["O", "2i", 0.4449, 0.16, 0.8323]], "relaxed_in": "r²SCAN", "before_relaxation": {"source": "an ordered model of a disordered alloy, made by putting other elements into a structure from the Materials Project or the Crystallography Open Database and relaxing it with the learned potential PET-OMat", "space_group": "P-1", "cell": {"a": 5.08, "b": 5.288, "c": 10.243, "alpha": 90.73, "beta": 90.73, "gamma": 99.63}, "sites": [["Hf", "2i", 0.2143, 0.2867, 0.4801], ["Hf", "2i", 0.2183, 0.2923, 0.9783], ["Hf", "2i", 0.2212, 0.7938, 0.7712], ["Ti", "2i", 0.2488, 0.7937, 0.2744], ["O", "2i", 0.0401, 0.0329, 0.624], ["O", "2i", 0.0464, 0.0237, 0.1215], ["O", "2i", 0.0596, 0.5321, 0.6249], ["O", "2i", 0.0607, 0.5294, 0.1331], ["O", "2i", 0.4302, 0.6448, 0.4065], ["O", "2i", 0.4297, 0.6536, 0.9147], ["O", "2i", 0.4354, 0.1361, 0.3402], ["O", "2i", 0.4469, 0.1567, 0.834]]}}, "values": {"formation_energy_eV_per_atom": -3.655, "energy_above_hull_meV_per_atom": 27, "cohesive_energy_eV_per_atom": 7.53, "band_gap_eV": 3.32, "gap_is_direct": false, "least_direct_gap_eV": 3.37, "density_g_per_cm3": 8.84, "volume_Å3_per_atom": 11.13, "magnetic_order": "none", "formation_energy_with_spin_orbit_eV_per_atom": -3.652, "band_gap_with_spin_orbit_eV": 3.32, "least_direct_gap_with_spin_orbit_eV": 3.37, "dimensions_of_bonding": 3, "is_polar": false, "nearest_neighbours_Å": {"Ti–O": 1.87, "Hf–O": 2.01}, "neighbours": {"Hf1, Hf2 and Hf3": "7 O at 2.01 to 2.28 Å", "Ti": "7 O at 1.87 to 2.39 Å", "O1": "3 Hf (1 at 2.10, 1 at 2.20 and 1 at 2.24 Å) and 1 Ti at 2.11 Å", "O2": "3 Hf (1 at 2.11, 1 at 2.14 and 1 at 2.19 Å) and 1 Ti at 2.28 Å", "O3": "3 Hf (1 at 2.07, 1 at 2.10 and 1 at 2.19 Å) and 1 Ti at 2.39 Å", "O4": "1 Ti at 2.08 Å and 3 Hf (1 at 2.15, 1 at 2.24 and 1 at 2.28 Å)", "O5, O7 and O8": "1 Ti at 1.87 to 2.00 Å and 2 Hf at 2.06 to 2.17 Å", "O6": "3 Hf (1 at 2.01, 1 at 2.05 and 1 at 2.14 Å)"}, "shortest_distances_of_other_pairs_Å": {"Hf–Ti": 3.21, "Hf–Hf": 3.32}, "lowest_mixture_of_other_formulas": [{"formula": "HfO2", "space_group": "P2_1/c", "share_of_atoms": 0.75, "formation_energy_eV_per_atom": -3.802, "structure_is_from": "the Materials Project"}, {"formula": "TiO2", "space_group": "I4_1/amd", "share_of_atoms": 0.25, "formation_energy_eV_per_atom": -3.326, "structure_is_from": "the Materials Project"}], "energy_above_that_mixture_meV_per_atom": 27}, "notes_on_the_results": {"notes": ["Through its 7 O, Hf1 shares edges with 4 Hf and 3 Ti, and corners with 3 Hf and 1 Ti. Through its 7 O, Hf2 shares edges with 6 Hf and 1 Ti, and corners with 1 Hf and 3 Ti. Through its 7 O, Hf3 shares edges with 4 Hf and 3 Ti, and corners with 4 Hf. Through its 7 O, Ti shares edges with 7 Hf, and corners with 4 Hf.", "The TiO₂ in the mixture lies 14 meV per atom below its usual form, which is in space group P4_2/mnm (COD 9001681).", "No moments survive from a start with parallel spins.", "The band gap is indirect, from Γ to a point near k = (0.12, 0.33, −0.39). The least direct gap lies at Γ. Here k is in the reciprocal axes of the conventional cell."]}, "run_times": {"relaxation_and_ground_state": ["The learned potential PET-MAD, first guess at the structure, which DFT may not use (24 atoms): 15 s on 4 vCPUs (Intel Xeon).", "r²SCAN single point, 3 runs (24 atoms): from 17 s (24 k-points) to 38 s (144 k-points) on 4 vCPUs, summing to 77 s.", "r²SCAN relaxation (24 atoms, 40 k-points, 7 steps): 10 s on 16 vCPUs (AMD EPYC).", "r²SCAN single point with band energies, 2 runs (24 atoms, 40 k-points): 29 s (bands at 22 k-points) and 60 s (bands at 130 k-points) on 4 vCPUs (Intel Xeon 6975P-C).", "r²SCAN+SOC single point with band energies (24 atoms, 24 k-points, bands at 13 k-points): 21 s on 16 vCPUs (AMD EPYC).", "Together these used 20 vCPU-minutes."]}}